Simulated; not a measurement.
{"guest": "Ga", "face": "tetragonal MoSi₂(112)", "about": "Ga in place of Mo, from the face inwards. That bears on whether it gathers at the face of a growing film of MoSi2, or is buried in it. The face was cut from the crystal with a = 3.22, c = 7.87 Å, with Si outermost. Its outer atoms shift off their symmetric places, in patterns that lie within 0.02 eV a cell of one another.", "method": "Plane-wave PAW DFT in VASP 6.6.1, with its usual datasets at 450 eV. rev-vdW-DF2 made the structures, from the proposals of the learned potential PET-MAD. RPBE, BEEF-vdW and r²SCAN+rVV10 are single points on those, with all lengths scaled to each one's own lattice. The face is an ideal one, in a small cell with no other defect, and energies are electronic unless they say otherwise. The slab is Mo20Si48, 10.3 Å thick with its lowest 20 atoms held, in a cell of 0.83 nm² by 24 Å. Its k-mesh is 3×2 shifted for structures and 4×4 shifted for energies, which are extrapolated from a Gaussian smearing of 0.2 eV, and have a dipole correction. The slab's runs have no spin, and each state was tested for a magnet from one start in rev-vdW-DF2. As the clean slab relaxed, an atom moved by 0.34 Å from the ideal cut. Against rev-vdW-DF2's, lengths are +0.5% in RPBE, +0.0% in BEEF-vdW, -0.5% in r²SCAN+rVV10. The guest is counted from GaH3 less 3/2 H2, in the gas, and the atom that it replaces from solid Mo, which needn't be in equilibrium with this compound.", "search": "One Mo atom was replaced in each of 3 of its planes. At each site, PET-MAD relaxed 32 starts up to 1.5 Å off the site, and DFT the lowest one or two that stayed within 2.4 Å of it and left the other atoms on theirs. Any structure in which whole planes of the film had slid was set aside, even if lower, since these values are for the unfaulted film. The guest may be lower between the atoms, on top of the face, or where a neighbour has filled the site, none of which is sought here, and nor is any barrier.", "known_errors": ["Our check against measurements, mostly quoted ones, had only lone atoms in pure metals, with no halogen and only two on a lattice site. It added the interstitials' zero-point energies. For the deepest H's energy against the enthalpy of solution in the bulk, in 14 cases (H), rev-vdW-DF2 was off by a mean 0.11 eV (24% of their mean size), and by 21% in the changes between them, which met our mark. The first figure is 42% in RPBE, 52% in BEEF-vdW and 23% in r²SCAN+rVV10. For the face's state against the deepest, beside the enthalpy of segregation, in 15 cases (C, S, Si and H), rev-vdW-DF2 was off by a mean 0.29 eV (23% of their mean size), and by 56% in the changes between them, which missed our mark. The first figure is 25% in RPBE, 25% in BEEF-vdW and 30% in r²SCAN+rVV10. Those on a lattice site were off by 0.70 eV (50%) and 0.75 eV (79%), against measurements that we had marked beforehand as weak.", "In random samples, the differences between a case's states and tops moved by a mean 0.01 eV (1% of their mean size) and at most 0.10 eV, in 174 cases, with two more k-points each way in rev-vdW-DF2. Lone atoms' formation energies then moved by a mean 0.01 eV (1% of their mean size) and at most 0.14 eV, in 171 cases. The Bader charges' grid wasn't tested.", "Our DFT code, a second code with its own datasets, differed on the energies between states and tops by a mean 0.02 eV (1% of their mean size) and at most 0.14 eV, in 122 cases, and in r²SCAN+rVV10 by a mean 0.02 eV (1% of their mean size) and at most 0.15 eV, in 122 cases. It didn't repeat the formation energies.", "On lattice sites, a larger slab moved those differences in rev-vdW-DF2 by a mean 0.11 eV (13% of their mean size) and at most 0.53 eV, in 18 cases, and the formation energies by a mean 0.09 eV (5% of their mean size) and at most 0.59 eV, in 20 cases.", "Between the atoms, a larger slab moved those differences in rev-vdW-DF2 by a mean 0.08 eV (4% of their mean size) and at most 0.37 eV, in 9 cases, and the formation energies by a mean 0.05 eV (4% of their mean size) and at most 0.20 eV, in 9 cases.", "With three times the starts, on the same potential, 1 of 119 states and 1 of 15 tops were new or over 0.05 eV lower."], "sites": [{"site_under_the_outermost_atoms_Å": 1.1, "the_guest_lies": "beside or over the vacancy, rather than in it", "formation_energy_eV": {"rev-vdW-DF2": 1.08, "RPBE": 1.48, "BEEF-vdW": 1.28, "r²SCAN+rVV10": 1.49, "range": "0.41 eV, 31% of their mean size", "signs": "agree"}, "energy_over_that_at_5.0_Å_eV": {"rev-vdW-DF2": -1.08, "RPBE": -1.01, "BEEF-vdW": -1.15, "r²SCAN+rVV10": -1.05, "range": "0.14 eV, 13% of their mean size", "signs": "agree"}, "in_rev-vdW-DF2": {"move_off_the_site_Å": 2.35, "height_over_the_clean_face's_outermost_atoms_Å": 1.18, "nearest_neighbours_Å": {"Si": [2.57, 2.57, 2.63]}, "bader_charge_e": 0.22, "largest_move_of_a_film_atom_Å": 0.46, "it_and_its_neighbours_Å": "Ga 0.00 0.00 1.18; Si 1.84 -0.81 -0.42; Si -0.78 -2.23 0.17; Si -0.83 2.08 -0.19"}}, {"site_under_the_outermost_atoms_Å": 3.1, "the_guest_lies": "in the site", "formation_energy_eV": {"rev-vdW-DF2": 1.67, "RPBE": 2.02, "BEEF-vdW": 1.95, "r²SCAN+rVV10": 2.0, "range": "0.35 eV, 18% of their mean size", "signs": "agree"}, "energy_over_that_at_5.0_Å_eV": {"rev-vdW-DF2": -0.48, "RPBE": -0.47, "BEEF-vdW": -0.48, "r²SCAN+rVV10": -0.54, "range": "0.07 eV, 14% of their mean size", "signs": "agree"}, "in_rev-vdW-DF2": {"move_off_the_site_Å": 0.18, "height_over_the_clean_face's_outermost_atoms_Å": -3.25, "nearest_neighbours_Å": {"Si": [2.55, 2.57, 2.61, 2.64, 2.66, 2.67, 2.79, 2.8, 2.96], "Mo": [3.04, 3.05]}, "bader_charge_e": 0.12, "largest_move_of_a_film_atom_Å": 0.34, "it_and_its_neighbours_Å": "Ga 0.00 0.00 -3.25; Si -0.01 0.04 -0.70; Si -0.01 0.00 -5.82; Si 0.00 -2.31 -4.44; Si -0.01 2.39 -4.36; Si 2.34 1.20 -3.67; Si -2.35 1.19 -3.68; Si 2.42 -1.12 -2.41; Si -2.42 -1.12 -2.41; Si -0.01 -2.31 -1.39; Mo 2.24 -1.08 -4.99; Mo -2.25 -1.08 -5.00"}}, {"site_under_the_outermost_atoms_Å": 5.0, "the_guest_lies": "in the site", "formation_energy_eV": {"rev-vdW-DF2": 2.15, "RPBE": 2.49, "BEEF-vdW": 2.43, "r²SCAN+rVV10": 2.54, "range": "0.39 eV, 16% of their mean size", "signs": "agree"}, "in_rev-vdW-DF2": {"move_off_the_site_Å": 0.11, "height_over_the_clean_face's_outermost_atoms_Å": -4.93, "nearest_neighbours_Å": {"Si": [2.67, 2.68, 2.69, 2.69, 2.69, 2.71, 2.71, 2.71, 2.74, 2.78], "Mo": [3.12, 3.13]}, "bader_charge_e": 0.21, "largest_move_of_a_film_atom_Å": 0.29, "it_and_its_neighbours_Å": "Ga 0.00 0.00 -4.93; Si 0.00 2.31 -3.59; Si -0.01 -0.02 -2.26; Si -2.35 -1.16 -4.31; Si 0.00 -2.36 -3.63; Si 2.35 -1.16 -4.31; Si 2.35 1.11 -5.68; Si -2.36 1.10 -5.68; Si 0.00 -0.03 -7.64; Si 0.00 2.31 -6.41; Si 0.00 -2.34 -6.44; Mo 2.26 1.10 -3.07; Mo -2.26 1.10 -3.07"}}], "run_times": ["rev-vdW-DF2 single points on a crystal at several volumes in VASP, 2 runs (1 to 3 atoms): 353 to 444 s each on 16 vCPUs (AMD EPYC).", "RPBE single points on a crystal at several volumes in VASP, 2 runs (1 to 3 atoms): 25 to 72 s each on 16 vCPUs (AMD EPYC).", "BEEF-vdW single points on a crystal at several volumes in VASP, 2 runs (1 to 3 atoms): 420 to 454 s each on 16 vCPUs (AMD EPYC).", "r²SCAN+rVV10 single points on a crystal at several volumes in VASP, 2 runs (1 to 3 atoms): 94 to 568 s each on 16 vCPUs (AMD EPYC).", "a search with the learned potential PET-MAD, 4 runs (68 atoms): 61 to 124 s each on 16 vCPUs (AMD EPYC, Intel Xeon).", "rev-vdW-DF2 relaxation of a slab in VASP, with the learned potential PET-MAD choosing the steps, 8 runs (68 atoms): 604 to 1,207 s each on 16 vCPUs (AMD EPYC, Intel Xeon).", "rev-vdW-DF2 single point on a slab in VASP, with Bader's charges by critic2, 4 runs (68 atoms): 613 to 920 s each on 16 vCPUs (AMD EPYC).", "RPBE, BEEF-vdW and r²SCAN+rVV10 single points on a slab in VASP, 4 runs (68 atoms): 2,833 to 6,543 s each on 16 vCPUs (AMD EPYC, Intel Xeon).", "rev-vdW-DF2 test for spin in VASP, 4 runs (68 atoms): 1,000 to 1,574 s each on 16 vCPUs (AMD EPYC).", "rev-vdW-DF2 relaxation of a molecule, and its single points in four functionals, in VASP, 2 runs (2 to 4 atoms): 132 to 321 s each on 16 vCPUs (AMD EPYC)."]}